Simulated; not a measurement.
{"formula": "ZrPt4Al3", "space_group": "R-3m", "property": "optical response and colour of a metal", "method": {"name": "r²SCAN", "program": "dft", "known_error": "In our tests on 21 metals, its reflectance near 633 nm missed the measured one by 4 percentage points in the median, but by 19 to 28 in copper, TiN and AuAl₂, and in an earlier test by 38 in VN."}, "notes": ["The spectrum is that of independent particles, without local fields or spin–orbit coupling. The free electrons' damping isn't calculated, but taken as 0.1 eV. The transitions between bands are smeared by 0.1 eV, and their lifetimes, which would smooth peaks and dips, are left out.", "A reflectance is a flat surface's at normal incidence, and the colour is that of its mirror reflection in daylight. They and ε are means over polarisations. The film is free-standing and has that mean ε, and the sunlight is AM1.5G. The sphere is far smaller than the wavelength, and a value for a range is a mean over photon energy. The dip is the lowest clear local minimum from 390 to 750 nm, and its place is only rough.", "The lowest plasmon is taken as the first energy at which ε₁ rises through zero with an ε₂ under 2, or under 5 if that zero is sharp. The strongest peak of energy loss can lie far higher. Over 8 eV ε₁ often grazes zero, so the plasmon can be many eV wide, and another zero could have counted. Its energy hasn't been tested against measurement."], "structure": {"cell": {"a": 4.252, "c": 24.195}, "sites": [["Zr", "3a", 0, 0, 0], ["Pt", "6c", 0, 0, 0.1322], ["Pt", "6c", 0, 0, 0.3971], ["Al", "3b", 0, 0, 0.5], ["Al", "6c", 0, 0, 0.247]], "relaxed_in": "r²SCAN", "starting_structure": "a calculated one from the Alexandria database"}, "values": {"unscreened_plasma_energy_of_free_electrons_eV": 4.62, "least_unscreened_plasma_energy_over_polarisations_eV": 3.95, "polarisation_of_plasmon_and_onset": "across c", "lowest_plasmon_eV": 20.24, "interband_onset_eV": null, "reflectance_percent": {"450 nm": 46, "550 nm": 57, "633 nm": 58, "650 nm": 60}, "permittivity_at_633_nm": {"ε1": -4.9, "ε2": 17}, "dip_in_reflectance": {"wavelength_nm": 420, "reflectance_percent": 38}, "interband_ε2": {"0.5 eV": 51, "0.75 eV": 43, "1 eV": 44, "1.25 eV": 41, "1.5 eV": 30, "2 eV": 17, "3 eV": 9.6, "5 eV": 6.6}, "plasmonic_quality_−ε1/ε2_at_633_nm": 0.28, "colour_CIELAB": {"L*": 80, "a*": -2, "b*": 10, "C*": 10}, "sunlight_absorbed_by_an_opaque_piece_percent": 38, "daylight_through_a_10_nm_film_percent": 27, "width_of_hyperbolic_range_eV": 0.0, "absorption_of_a_small_sphere_in_water_um2_per_um3": {"400 to 700 nm": 19, "700 to 1350 nm": 4.2}, "mean_interband_ε2_from_800_to_2500_nm": 41}, "ground_state": {"method": "r²SCAN", "program": "dft", "energy_above_hull_meV_per_atom": 87, "magnetic_order": "none"}, "notes_on_the_results": {"notes": ["The free electrons' plasma energy is 4.62 eV (4.9 across c and 4.0 along c). The plasmon is given for light polarised across c, where the crystal conducts best. That polarisation's ε₁ first rises through zero at 2.79 eV, but with an ε₂ of 8.3 that is too damped to count as a plasmon. The lowest zero that is sharp, or has little loss, is the plasmon at 20.24 eV.", "Up to 8 eV, the mean ε₂ of the transitions between bands has a local peak of 14 at 3.3 eV. For light polarised across c, the ε₂ of the transitions between bands is already over 1 at 0.3 eV, the lowest energy that is looked at, so no onset is given. A clear window, in which it stays under 1 just above the plasmon, is looked for only where the plasmon lies under 5 eV.", "At 633 nm, depending on the polarisation, it reflects 59% across c and 56% along c, a contrast of 3 points.", "Between 0.5 and 5 eV, a small sphere of it in water absorbs with its most prominent peak at 2.79 eV, where its cross-section for each volume is 29 μm² per μm³ and ε is 0.07 + 8.3i for the polarisation that absorbs most. By 5 eV that cross-section has risen further, to 66. The sphere's plasmon needs ε₁ near −3.5 and a small ε₂.", "From 4.61 eV to 5.46 eV, ε₁ is negative for one polarisation and positive for another, and that is the widest of several such stretches. But to count as hyperbolic it has to be larger in size than ε₂ in both, and no such range is 0.05 eV wide. Within that stretch it comes nearest at 4.99 eV, where ε is −1.6 + 6.9i across c and 1.4 + 6.1i along c."]}, "run_times": {"this_property": ["r²SCAN single point with independent-particle optics (8 atoms, 500 k-points, 112 bands, k·p interpolation between the k-points): 64 s on 4 vCPUs (AMD EPYC)."]}}